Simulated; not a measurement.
{"about": "The threshold displacement energy is the least kinetic energy that one atom of a crystal has to be given for a defect to be left behind. It decides which ions and electrons damage the crystal in plasma etching, ion implantation and electron microscopy, and it depends strongly on the direction of the kick.", "case": "Si, bonded to 4 Si, in Si (diamond structure), kicked in one direction (about 3° off [1 1 1], 3° from pointing at a bonded neighbour)", "series": ["Displacing Si, bonded to 4 Si, in Si (diamond structure), as the kick's direction (indexed in cubic axes) changes", "Displacing an atom A, bonded to 4 A, in crystals A of the diamond structure, with the kick's direction fixed (about 3° off [1 1 1], 3° from pointing at a bonded neighbour), as the crystal changes"], "method": "Born–Oppenheimer molecular dynamics in r²SCAN, in VASP (plane waves to 300 eV, the PAW files Si, one mean-value k-point, no spin, and Gaussian smearing of 0.1 eV), in a cell of 144 atoms at the lattice constants of r²SCAN. One atom of the relaxed crystal is given the kick, and our own velocity Verlet integrator moves the atoms on VASP's forces. Friction on the half of the atoms that lie farthest from the kick stands in for the rest of the crystal. A trajectory ends once every atom is back on a site of its own element, though not necessarily its first one, or once the damage has stopped changing. In this crystal the damage was watched for twice as long as in others, and wasn't relaxed, so it's read from the last, warm frame. Its thresholds may therefore be too low. In a test with a classical potential, 2 of the 18 vacancies that this rule found healed when they were relaxed, and one became a bond defect. In this crystal's own trajectories, some damage healed only after 0.6 to 1.2 ps, but all 16 of the thresholds' pairs that were followed to about 3 ps lasted. The kick is raised in strides of 20%, or more while no atom gets far, and the first stride that leaves damage is halved. Where an atom first went over 1.8 bonds and came back, at under two thirds of the threshold, the kicks 9.5% on either side are tried too.", "limits": "The nuclei are classical and start at rest, with no thermal or zero-point motion, which would blur the threshold. The electrons stay in their lowest state without spin, so excited states and doping play no part. The cell as a whole is neutral, though a vacancy and an interstitial in it can take opposite charges. Damage counts as lasting if it's still there at the end, however small the barrier to its healing, so much of it may not survive at room temperature. A stronger kick doesn't always leave more damage, and a narrow window of damage can be missed between the kicks that were tried, or below them.", "tests_of_the_method": "The cell's size, the friction and the rules for ending a trajectory were tested without DFT, on 180 thresholds in eight classical models of Si, diamond, SiC, GaN, CdTe, quartz and MgO, against longer runs in cells of about 4,000 atoms with no friction, and with the damage relaxed in both. Of the thresholds for any damage, 60% were the same and 86% within 20%, but 8% differed by over a factor of 1.5, and those for a vacancy and an interstitial did about as well. In the same models a search in steps of 9.5% found a lower window of damage in a tenth of the cases, a median 30% lower. The PAW files' errors at short range are from two free atoms' energy in r²SCAN, in VASP at 400 eV, less that with all electrons, in PySCF. Of 24 relaxed vacancy–interstitial pairs that were drawn at random (in Al2O3, AlN, GaAs, Ge, MgO, Si3N4, SiC, SiGe, SiO2), and run for 0.5 ps at about 250 K, 24 lasted. ", "lab_check": "In tetrahedral semiconductors this method passed its check against measurements. It sets r²SCAN's least threshold for a vacancy and an interstitial, over 10 to 16 directions, against one study's least threshold for each atom, as measured by irradiation with electrons: Si in Si, 10.4 against 12.9 eV (−19%, Loferski and Rappaport, Phys. Rev. 111, 432 (1958)); Ge in Ge, 9.52 against 14.5 eV (−34%, Loferski and Rappaport, Phys. Rev. 111, 432 (1958)); C in diamond, 31.1 against 35 eV (−11%, Phys. Rev. B 14, 3690 (1976)); C in SiC (3C), 18 against 21 eV (−14%, Limoge, C. R. Physique 9, 370 (2008)); As in GaAs, 10.4 against 10 eV (+4%, Barry et al., IEEE Trans. Nucl. Sci. 37, 1726 (1990)); P in InP, 10.4 against 8 eV (+30%, Massarani and Bourgoin, Phys. Rev. B 34, 2470 (1986)); Ga in GaN, 23.7 against 19 eV (+25%, IEEE Trans. Nucl. Sci. (2002)). The median error is 19%, against a pass mark of 25%. Of the 13 pairs whose measured values differ by a factor of 1.5 or more, 11 are in the right order, against a mark of 80%, and the error in their log ratios is 32% of those ratios' size, against a mark of 50%. Our rule for an empty site was changed after InP's first results had been seen. That is 7 of the 14 atoms that were planned, and the rest were left out for their cost and their little use in chips. Indium in InP wasn't among them, as its two measurements disagree (3 to 4 eV, and 6.7), but our 10.4 eV is at least 55% over both, and with 6.7 the pairs' order would just miss its mark. Our damage may be among any element and has to last only a picosecond or less, whereas a measurement is put down to one element, and sees only defects that last far longer.", "crystal_in_r²SCAN": {"name": "Si (diamond structure)", "axes_in_which_directions_are_indexed_Å": {"a": [5.44, 0.0, 0.0], "b": [0.0, 5.44, 0.0], "c": [0.0, 0.0, 5.44]}, "volume_per_atom_Å³": 20.12, "masses_Da": {"Si": 28.08}, "shortest_distance_between_the_supercell's_images_Å": 15.9, "the_struck_atom's_bonds_Å": {"Si": [2.36, 2.36, 2.36, 2.36]}, "the_struck_atom's_Bader_charge": 0.0, "mean_Bader_charges": {"Si": 0.0}}, "direction": {"name": "about 3° off [1 1 1], 3° from pointing at a bonded neighbour", "unit_vector": [0.619, 0.559, 0.552], "atoms_near_its_line": [{"element": "Si", "ahead_Å": 2.35, "aside_Å": 0.12}, {"element": "Si", "ahead_Å": 3.18, "aside_Å": 2.16}, {"element": "Si", "ahead_Å": 3.2, "aside_Å": 2.13}]}, "threshold_displacement_energy_in_r²SCAN": {"for_any_lasting_damage": {"eV": 12.5, "between_eV": [11.9, 13.1]}, "for_a_vacancy_and_an_interstitial": {"eV": 12.5, "between_eV": [11.9, 13.1]}, "about": "Each is the middle of the two kicks that it lies between. The second needs an empty site: one that is left over when as many sites as possible are each given an atom of their own, within 0.8 of their shortest bond, or 0.65 for an atom of another element that has a nearer site. Since this crystal's frames are warm, the atom that started on a site also fills it from within a whole bond, if it's on no other site. The second is usually sought up to three times the first, or 153 eV. The first also counts switched bonds and swapped atoms. Either counts damage among any of the crystal's elements, and not only the struck one."}, "kicks_tried_in_r²SCAN": [{"kick_eV": 6.91, "outcome": "no damage: the crystal healed", "farthest_move_of_the_struck_atom_Å": 0.74, "most_kinetic_energy_of_another_atom_eV": 4.3, "fs": 173, "steps": 54, "drift_in_energy_as_percent_of_the_kick": 0.2}, {"kick_eV": 8.29, "outcome": "no damage: the crystal healed", "farthest_move_of_the_struck_atom_Å": 0.8, "most_kinetic_energy_of_another_atom_eV": 5.3, "fs": 180, "steps": 59, "drift_in_energy_as_percent_of_the_kick": -0.5}, {"kick_eV": 9.95, "outcome": "no damage: the crystal healed", "farthest_move_of_the_struck_atom_Å": 0.85, "most_kinetic_energy_of_another_atom_eV": 6.6, "fs": 200, "steps": 67, "drift_in_energy_as_percent_of_the_kick": -0.3}, {"kick_eV": 11.9, "outcome": "no damage: the crystal healed", "farthest_move_of_the_struck_atom_Å": 1.34, "most_kinetic_energy_of_another_atom_eV": 8.2, "fs": 391, "steps": 123, "drift_in_energy_as_percent_of_the_kick": -0.8}, {"kick_eV": 13.1, "outcome": "damage (empty sites: 1 Si; atoms between sites or sharing one: 1 Si)", "farthest_move_of_the_struck_atom_Å": 0.93, "most_kinetic_energy_of_another_atom_eV": 9.2, "fs": 512, "steps": 128, "drift_in_energy_as_percent_of_the_kick": -0.4}, {"kick_eV": 14.3, "outcome": "damage (empty sites: 1 Si; atoms between sites or sharing one: 1 Si)", "farthest_move_of_the_struck_atom_Å": 0.96, "most_kinetic_energy_of_another_atom_eV": 10.2, "fs": 776, "steps": 187, "drift_in_energy_as_percent_of_the_kick": -0.5}], "course_of_the_weakest_damaging_kick_in_r²SCAN": {"kick_eV": 13.1, "columns": ["fs", "the struck atom's distance from its site, Å", "its kinetic energy, eV", "the cell's potential energy, eV"], "rows": [[3.58, 0.34, 12.01, 1.06], [4.82, 0.45, 10.97, 2.06], [7.51, 0.66, 7.35, 5.26], [11.07, 0.86, 2.04, 7.93], [16.54, 0.93, 0.09, 4.1], [25.19, 0.81, 0.67, 3.59], [36.44, 0.55, 0.98, 5.62], [55.87, 0.13, 0.35, 9.43], [84.31, 0.14, 0.03, 10.43]], "highest_potential_energy": {"eV": 10.68, "as_percent_of_the_kick": 82, "fs": 101.9, "the_struck_atom's_distance_from_its_site_Å": 0.2}, "most_kinetic_energy_of_another_atom": {"element": "Si", "eV": 9.16, "fs": 19.4}, "closest_approaches_Å": {"Si–Si": 1.65}, "error_of_the_PAW_files_for_two_free_atoms_that_close_as_percent_of_the_kick": {"Si–Si": -0.5}}, "what_it_leaves_in_r²SCAN": {"kick_eV": 13.1, "the_struck_atom_ends": "on its own site, 0.2 Å from its start", "empty_sites": [{"element": "Si", "from_the_struck_atom's_site_Å": 2.36}], "atoms_out_of_place": 1, "those_atoms": [{"atom": "another Si (number 19)", "moved_Å": 4.77, "nearest_site": "Si", "from_that_site_Å": 2.3, "from_the_nearest_empty_site_or_its_periodic_image_Å": 4.77, "neighbours_Å": [["Si", 2.4], ["Si", 2.4], ["Si", 2.51], ["Si", 2.55], ["Si", 2.66], ["Si", 2.66], ["Si", 2.76]]}], "atoms_that_took_a_like_atom's_site": 0}, "energies_by_method": {"about": "Single points in VASP, without spin, on the r²SCAN structures from the kick of 13.1 eV, each less the perfect cell's energy in the same method. They show how far the methods agree on the energies behind the threshold, and aren't thresholds themselves.", "potential_energy_of_its_highest_frame": {"r²SCAN": {"eV": 10.68}, "PBEsol": {"eV": 9.12, "percent_over_r²SCAN": -14.6}, "RPBE": {"eV": 9.73, "percent_over_r²SCAN": -8.9}, "HSE06": {"eV": 11.1, "percent_over_r²SCAN": 3.9}, "with_other_settings": {"r²SCAN on four k-points": {"eV": 10.67, "percent_over_r²SCAN": -0.1}}, "the_methods_agree_on_its_sign": true}}, "projectiles_from_r²SCAN's_threshold_for_any_damage": {"about": "The least energy with which each could hand a free atom of this element 12.5 eV, in one head-on collision. These aren't a real ion's thresholds: it loses energy on its way in and pushes on several atoms at once, but in a compound can hand on more by way of another element's atom.", "ions_eV": {"H": 93.4, "He": 28.6, "B": 15.6, "F": 13.0, "Ar": 12.9, "As": 15.8, "Xe": 21.5}, "electron_keV": 141.0}, "structures": {"about": "Lengths are in Å, positions are Cartesian, and atoms are counted from 0.", "primitive_cell": {"symbols": ["Si", "Si"], "cell": [[0.0, 2.72, 2.72], [2.72, 0.0, 2.72], [2.72, 2.72, 0.0]], "positions": [[4.0801, 4.0801, 4.0801], [0.0, 0.0, 0.0]]}, "struck_atom_of_the_primitive_cell": 0, "supercell_in_primitive_vectors": [[-5, 2, 2], [-2, 5, -1], [-1, -2, -2]], "struck_atom_of_the_supercell": {"number": 0, "starts_at": [12.24, -17.68, -4.08]}, "supercell_after_the_kick_of_13.1_eV": {"symbols": ["Si", "Si", "Si", "Si", "Si", "Si", "Si", "Si", "Si", "Si", "Si", "Si", "Si", "Si", "Si", "Si", "Si", "Si", "Si", "Si", "Si", "Si", "Si", "Si", "Si", "Si", "Si", "Si", "Si", "Si", "Si", "Si", "Si", "Si", "Si", "Si", "Si", "Si", "Si", "Si", "Si", "Si", "Si", "Si", "Si", "Si", "Si", "Si", "Si", "Si", "Si", "Si", "Si", "Si", "Si", "Si", "Si", "Si", "Si", "Si", "Si", "Si", "Si", "Si", "Si", "Si", "Si", "Si", "Si", "Si", "Si", "Si", "Si", "Si", "Si", "Si", "Si", "Si", "Si", "Si", "Si", "Si", "Si", "Si", "Si", "Si", "Si", "Si", "Si", "Si", "Si", "Si", "Si", "Si", "Si", "Si", "Si", "Si", "Si", "Si", "Si", "Si", "Si", "Si", "Si", "Si", "Si", "Si", "Si", "Si", "Si", "Si", "Si", "Si", "Si", "Si", "Si", "Si", "Si", "Si", "Si", "Si", "Si", "Si", "Si", "Si", "Si", "Si", "Si", "Si", "Si", "Si", "Si", "Si", "Si", "Si", "Si", "Si", "Si", "Si", "Si", "Si", "Si", "Si"], "cell": [[10.8802, -8.1601, -8.1601], [10.8802, -8.1601, 8.1601], [-10.8802, -8.1601, -8.1601]], "positions": [[12.35, -17.58, -3.99], [8.2, -21.77, -8.18], [17.69, -15.03, -1.43], [13.54, -19.07, -5.46], [6.73, -12.18, -9.58], [2.73, -16.3, -13.57], [9.43, -12.22, -6.86], [5.52, -16.33, -10.9], [9.6, -14.92, -4.04], [5.46, -19.03, -8.13], [12.15, -12.17, -4.13], [8.2, -16.3, -8.12], [12.98, -15.43, -1.83], [8.37, -18.84, -5.23], [14.89, -12.22, -1.38], [10.98, -16.29, -5.33], [17.75, -9.5, -1.33], [13.55, -13.46, -5.49], [17.89, -12.17, 1.43], [16.28, -13.53, 0.07], [20.51, -9.42, 1.4], [16.26, -13.63, -2.77], [3.8, -9.34, -9.37], [-0.04, -13.59, -13.64], [6.79, -9.47, -6.84], [2.65, -13.62, -10.88], [9.51, -6.85, -6.8], [5.26, -10.74, -10.88], [6.8, -12.27, -4.08], [2.73, -16.35, -8.18], [9.46, -9.5, -4.1], [5.42, -13.61, -8.19], [12.15, -6.81, -4.09], [8.11, -10.81, -8.22], [9.65, -12.36, -1.39], [5.45, -16.3, -5.44], [12.22, -9.55, -1.35], [8.19, -13.62, -5.42], [14.97, -6.83, -1.4], [10.79, -10.85, -5.5], [12.27, -12.35, 1.24], [8.25, -16.26, -2.66], [14.93, -9.52, 1.41], [11.13, -13.76, -2.72], [17.68, -6.78, 1.34], [13.52, -10.83, -2.8], [17.7, -9.44, 4.16], [13.54, -13.77, -0.18], [1.27, -9.58, -6.75], [-2.69, -13.56, -10.87], [4.0, -6.83, -6.78], [0.11, -10.76, -10.86], [4.1, -9.49, -4.1], [-0.03, -13.61, -8.15], [6.86, -6.77, -4.07], [2.67, -10.94, -8.04], [9.63, -4.03, -3.98], [5.4, -8.2, -8.18], [6.84, -9.59, -1.37], [2.74, -13.61, -5.41], [9.44, -6.81, -1.3], [5.47, -10.88, -5.47], [12.24, -4.05, -1.3], [8.13, -8.14, -5.45], [6.81, -12.25, 1.35], [2.73, -16.32, -2.73], [9.52, -9.56, 1.36], [5.43, -13.6, -2.7], [12.26, -6.81, 1.36], [8.21, -10.96, -2.73], [14.98, -4.12, 1.38], [10.81, -8.16, -2.68], [12.27, -9.54, 4.06], [8.2, -13.61, -0.01], [14.97, -6.8, 4.09], [10.88, -10.93, 0.02], [17.72, -6.79, 6.81], [13.54, -10.95, 2.65], [-1.23, -6.82, -6.93], [-5.43, -10.87, -10.86], [1.35, -6.79, -4.13], [-2.69, -10.86, -8.18], [4.05, -4.04, -4.08], [0.25, -8.16, -8.34], [1.27, -9.53, -1.36], [-2.78, -13.66, -5.37], [4.08, -6.85, -1.39], [-0.08, -10.94, -5.42], [6.8, -4.1, -1.34], [2.63, -8.25, -5.4], [9.6, -1.32, -1.33], [5.45, -5.41, -5.44], [3.99, -9.54, 1.39], [0.0, -13.6, -2.73], [6.71, -6.85, 1.43], [2.73, -10.85, -2.7], [9.43, -4.15, 1.39], [5.51, -8.17, -2.73], [6.69, -9.51, 4.09], [2.71, -13.61, -0.01], [9.5, -6.84, 4.12], [5.45, -10.86, 0.01], [12.25, -4.07, 4.09], [8.11, -8.22, 0.05], [12.22, -6.81, 6.79], [8.11, -10.88, 2.72], [14.97, -4.07, 6.82], [10.88, -8.18, 2.72], [-1.36, -4.08, -4.12], [-5.45, -8.14, -8.17], [-1.43, -6.74, -1.37], [-5.4, -10.91, -5.44], [1.38, -4.08, -1.37], [-2.66, -8.16, -5.53], [4.09, -1.34, -1.37], [0.01, -5.42, -5.5], [1.36, -6.72, 1.39], [-2.75, -10.88, -2.71], [4.1, -4.05, 1.32], [-0.07, -8.12, -2.72], [6.8, -1.35, 1.33], [2.73, -5.47, -2.75], [3.79, -6.65, 4.26], [-0.04, -10.92, 0.01], [6.78, -4.12, 4.13], [2.64, -8.16, 0.0], [9.47, -1.38, 4.09], [5.41, -5.47, 0.0], [9.52, -4.07, 6.75], [5.24, -8.16, 2.87], [12.21, -4.12, 9.48], [8.13, -8.22, 5.38], [-1.37, -1.33, -1.4], [-5.43, -5.43, -5.42], [1.37, -1.35, 1.36], [-2.76, -5.4, -2.78], [4.09, 1.38, 1.37], [0.0, -2.72, -2.74], [4.11, -1.37, 4.1], [-0.03, -5.42, -0.01], [6.84, 1.35, 4.01], [2.74, -2.69, -0.02], [3.99, 4.1, 4.06], [0.0, -0.01, -0.01]]}}, "run_times": ["r²SCAN relaxation of the crystal's own cell in VASP (2 atoms): 25 s on 16 vCPUs (AMD EPYC).", "r²SCAN relaxation in VASP (144 atoms): 186 s on 32 vCPUs (AMD EPYC).", "a leg of a r²SCAN trajectory in VASP, 8 runs (144 atoms): 1,027 to 3,647 s each on 32 vCPUs (AMD EPYC, Intel Xeon).", "single points in VASP (r²SCAN, PBEsol, RPBE), 2 runs (144 atoms): 143 to 170 s each on 32 vCPUs (Intel Xeon).", "single point in VASP (r²SCAN), 2 runs (144 atoms): 184 to 224 s each on 32 vCPUs (AMD EPYC, Intel Xeon).", "single points in VASP (r²SCAN, HSE06), 2 runs (144 atoms): 1,108 to 1,165 s each on 32 vCPUs (AMD EPYC).", "r²SCAN single point in VASP, with Bader's charges by critic2 (144 atoms): 74 s on 32 vCPUs (AMD EPYC)."]}